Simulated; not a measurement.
{"formula": "MgSnSb2", "space_group": "I-42d", "property": "Seebeck coefficient against doping and temperature", "of": {"carriers": "electrons"}, "method": {"name": "Boltzmann equation at a constant relaxation time, on r²SCAN's bands with spin–orbit coupling and without rVV10", "program": "The DFT code and BoltzTraP2 26.3.1", "known_error": "In our tests on 18 doped crystals with gaps under 1 eV in r²SCAN, it missed 76 measured coefficients by 24 μV/K in the median, and nine in ten by under 100."}, "notes": ["BoltzTraP2 interpolated the bands from 179 k-points that symmetry leaves distinct, and misses further points near the edges by about 2 meV.", "Each mass is that of one parabolic band with as many electrons and the same conductivity or Seebeck coefficient. Those are of the electrons alone, and count the undoped crystal's own among them.", "The values without an axis are for grains of all orientations side by side.", "While one sign of carrier conducts, the coefficient depends on how the relaxation time changes with energy, and not on its length. The second set of values has scattering in proportion to the density of states, which in doped crystals missed measurements by more, nearly always falling short, and sometimes had the wrong sign.", "Doping only moves the Fermi level in the static crystal's bands, which is crude at 10²¹ per cm³. Phonon drag and polarons are left out, and whether the crystal can be so doped or so heated isn't calculated.", "The remaining notes are on the crystal's structure and ground state.", "Without spin–orbit coupling, a narrow gap in r²SCAN+rVV10 of a compound of Sb, Te, Hg or Tl can be too wide as well as too narrow.", "With spin–orbit coupling a gap in r²SCAN+rVV10 is usually too narrow, so it needn't be nearer the real one than the gap without."], "caution": "Some of these results are doubtful; see the notes after them.", "structure": {"cell": {"a": 6.538, "c": 12.842}, "sites": [["Mg", "4a", 0, 0, 0], ["Sn", "4b", 0, 0, 0.5], ["Sb", "8d", 0.249, 0.25, 0.125]], "relaxed_in": "r²SCAN+rVV10", "starting_structure": "a calculated one, made by putting other elements into a structure from the Materials Project or the Crystallography Open Database and relaxing it with the learned potential PET-OMat"}, "values": {"net_doping_per_cm3": [1e+18, 1e+19, 1e+20, 1e+21], "seebeck_coefficient_microvolt_per_K": {"300 K": [-277, -176, -104, -45], "600 K": [-510, -332, -192, -82], "900 K": [-361, -427, -257, -111]}, "seebeck_coefficient_with_scattering_by_density_of_states_microvolt_per_K": {"300 K": [-132, 10, -4, -2], "600 K": [-295, -112, -9, -1], "900 K": [-303, -214, -59, -5]}, "seebeck_coefficient_by_axis_microvolt_per_K": {"a": {"300 K": [-282, -180, -105, -45], "600 K": [-515, -335, -194, -84], "900 K": [-378, -430, -259, -115]}, "c": {"300 K": [-267, -167, -103, -42], "600 K": [-501, -324, -190, -77], "900 K": [-323, -418, -251, -103]}}, "conductivity_over_relaxation_time_1e18_per_ohm_m_s": {"300 K": [0.21, 1.5, 9.9, 61], "600 K": [0.11, 1.1, 8.6, 55], "900 K": [0.14, 0.77, 6.9, 48]}, "conductivity_over_relaxation_time_by_axis_1e18_per_ohm_m_s": {"a": {"300 K": [0.21, 1.5, 11, 65], "600 K": [0.12, 1.1, 9.1, 58], "900 K": [0.15, 0.82, 7.3, 51]}, "c": {"300 K": [0.21, 1.4, 8.7, 53], "600 K": [0.1, 0.97, 7.6, 47], "900 K": [0.13, 0.68, 6.0, 40]}}, "undoped_seebeck_coefficient_microvolt_per_K": {"600 K": -229, "900 K": -120}, "undoped_seebeck_coefficient_with_scattering_by_density_of_states_microvolt_per_K": {"600 K": -452, "900 K": -231}, "undoped_seebeck_coefficient_by_axis_microvolt_per_K": {"a": {"600 K": -256, "900 K": -146}, "c": {"600 K": -173, "900 K": -66}}, "undoped_conductivity_over_relaxation_time_1e18_per_ohm_m_s": {"600 K": 0.0059, "900 K": 0.11}, "undoped_conductivity_over_relaxation_time_by_axis_1e18_per_ohm_m_s": {"a": {"600 K": 0.006, "900 K": 0.11}, "c": {"600 K": 0.0058, "900 K": 0.1}}, "undoped_carriers_of_each_sign_per_cm3": {"600 K": 3.3e+16, "900 K": 8.3e+17}, "fermi_level_above_the_conduction_band_bottom_eV": {"300 K": [0.01, 0.08, 0.19, 0.37], "600 K": [-0.12, 0.01, 0.15, 0.35], "900 K": [-0.26, -0.11, 0.08, 0.32]}, "conductivity_mass_in_electron_masses": {"300 K": [0.13, 0.19, 0.28, 0.46], "600 K": [0.25, 0.27, 0.33, 0.51], "900 K": [0.36, 0.37, 0.41, 0.59]}, "seebeck_mass_in_electron_masses": {"300 K": [0.18, 0.36, 0.82, 1.5], "600 K": [0.58, 0.66, 0.97, 1.4], "900 K": [0.95, 0.97, 1.1, 1.4]}, "highest_power_factor_over_relaxation_time_1e10_W_per_m_K2_s": {"300 K": 15, "600 K": 43, "900 K": 65}, "doping_at_that_power_factor_per_cm3": {"300 K": 4e+20, "600 K": 4e+20, "900 K": 5e+20}, "seebeck_coefficient_at_that_power_factor_microvolt_per_K": {"300 K": -69, "600 K": -120, "900 K": -150}, "with_a_coefficient_of_at_least_100_microvolt_per_K": {"highest_power_factor_over_relaxation_time_1e10_W_per_m_K2_s": {"300 K": 11}, "doping_at_that_power_factor_per_cm3": {"300 K": 1e+20}, "seebeck_coefficient_at_that_power_factor_microvolt_per_K": {"300 K": -101}}, "gap_of_these_bands_eV": 0.63}, "ground_state": {"method": "r²SCAN+rVV10", "program": "dft", "energy_above_hull_meV_per_atom": 22, "magnetic_order": "none"}, "notes_on_the_results": {"notes": ["The undoped crystal's own electrons and holes change the coefficient by 10 μV/K or more up to 10¹⁸ per cm³ at 900 K, and the second set's often at heavier doping and lower temperature too. Those values hang on the gap, and on giving electrons and holes the same relaxation time. r²SCAN usually makes a gap too narrow. HSE06 gives these bands a gap of 0.85 eV.", "The bands have a gap of 0.63 eV, against a gap of 0.82 eV without spin–orbit coupling.", "Within 0.3 eV of their bottom, the conduction bands have minima at Γ (one valley), at the zone-boundary point k = (0.5, 0.5, 0) (2 valleys, 0.09 eV higher), at the zone-boundary point k = (0.5, 0.5, 0) (2 valleys, 0.19 eV higher) and at the zone-boundary point k = (0, 0, 1) (one valley, shared by 2 bands, 0.24 eV higher). Here k is in the reciprocal axes of the conventional cell. Valleys with a barrier of under 15 meV between them count as one.", "The undoped values hang on the gap, and the coefficient above all on the assumption that electrons and holes have the same relaxation time. At 600 K they hold only for a perfect crystal, since a real one's defects can outnumber so few carriers. At 300 K the gap is too wide for the sums to give them.", "The highest power factor is sought among the dopings of 10¹⁷ to 10²¹ per cm³ that give the coefficient the carriers' own sign, and leave the Fermi level within 0.5 eV of the gap. At 300 K its coefficient is under 100 μV/K in size, so the carriers' own conduction of heat would leave a poor thermoelectric."]}, "run_times": {"this_property": ["r²SCAN single point, 2 runs (8 atoms): 6 s (32 k-points) and 10 s (147 k-points) on 4 vCPUs.", "r²SCAN single point with band energies, 2 runs (8 atoms, 75 k-points): 9 s (bands at 3 k-points) and 23 s (bands at 61 k-points) on 4 vCPUs (Intel Xeon 6975P-C).", "r²SCAN+SOC single point with band energies (8 atoms, 75 k-points, bands at 20 k-points): 60 s on 4 vCPUs (Intel Xeon Platinum 8488C).", "r²SCAN+SOC single point with band energies, 3 runs (8 atoms, 75 k-points): from 15 s (bands at 17 k-points) to 62 s (bands at 84 k-points) on 16 vCPUs, summing to 1.7 min.", "BoltzTraP2, band interpolation and Boltzmann transport (8 atoms, 16 bands, 179 irreducible k-points): 9 s on 4 vCPUs (Intel Xeon).", "BoltzTraP2, band interpolation and search for valleys (8 atoms, 16 bands, 179 irreducible k-points): 11 s on 4 vCPUs (AMD EPYC).", "Together these used 36 vCPU-minutes."]}}